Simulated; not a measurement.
{"fragment": "IrCp(CO)2", "formula": "IrC7H5O2", "abbreviations": {"Cp": "cyclopentadienyl, C5H5"}, "face": "IrSi(011)", "about": "Part of a network of reactions for the thermal atomic layer deposition of IrSi on itself. The slab was cut from the crystal at rev-vdW-DF2's lattice (a = 5.556, b = 3.295, c = 6.265 Å), and is 7.4 Å thick, with its lowest 50% of atoms held and Si outermost. In rev-vdW-DF2 it had the lowest surface energy, by only 1 to 3%, of 38 endings of 9 low-index faces that aren't polar, each in its smallest cell, at chemical potentials midway between those of the film's equilibria with its two neighbouring solids. In rev-vdW-DF2's tests of this slab with Cl, CO and an adatom, a finer k-mesh than the energies' moved an energy of adsorption by up to 0.03 eV (1.6%), and more held layers by 0.07 eV (4.1%), where the percentages are of those energies' mean size.", "method": "Plane-wave PAW DFT. rev-vdW-DF2 made the structures and vibrations, from starts that learned potentials proposed, and r²SCAN+rVV10, optB88-vdW and RPBE are single points on those structures. optB88-vdW is close kin to rev-vdW-DF2, so their agreement shows little, and RPBE has no dispersion, so it binds large fragments too weakly. A star marks what is adsorbed. Each fragment is alone in its cell on a clean face, where a film that grows is crowded and rough. Energies are electronic, with no zero-point energy unless they say so. The slab is Ir48Si48, with its lowest 48 atoms held, in a cell of 1.57 nm² by 25 Å, with a dipole correction. Its k-mesh is 2×2 shifted for structures and 2×2 shifted for energies, which are extrapolated from a Gaussian smearing of 0.2 eV. Each energy had a search for lower electronic states. rev-vdW-DF2's also tested for a magnet, and the other methods have spin only where it found one. Free molecules and solids were relaxed in rev-vdW-DF2 too, in cells and meshes of their own, and each method has one cutoff for them and the slab. Atoms count as bonded within 1.22 times the sum of their covalent radii plus 0.1 Å, and hollows of different stacking aren't told apart. Wavenumbers are with the slab held still, so by the reduced mass the stretch of a bond to one of its atoms is too low, by up to about half where that atom is much the lighter.", "search": "The learned potential PET-MAD relaxed 112 starts, which were made by bringing the free molecule down onto the face, and as that could put its centre on the slab, 48 more that were docked. It then tried 96 changes to the lowest. Another learned potential relaxed 144 more starts. DFT relaxed 4 of the proposed structures. Its state came from none of those searches' starts, but from a second search or a saddle's descent.", "known_errors": ["Against 9 binding energies of H, O and small molecules on Ru, Rh and Ir, derived from measurements, the mean absolute error was 0.33 eV (29% of the mean size) in rev-vdW-DF2, 0.49 (43%) in r²SCAN+rVV10, 0.33 (29%) in optB88-vdW and 0.29 (25%) in RPBE. In rev-vdW-DF2, all of them were too strong. RPBE's error is mostly that of NH₃ and two alkanes, which it binds too weakly or not at all. In rev-vdW-DF2, 7 differences between them of over 0.2 eV (0.61 on average) were 25% off, and 100% had the right sign. So rev-vdW-DF2 missed our pass mark (0.2 eV and 25%, with differences under 50% off and 85% right in sign). Trends between faces are barely tested. No measured case had a halogen, a precursor or a large ligand, or was on Mo or a compound.", "In all 26 whole reactions that were checked against tabulated enthalpies (of metal halides, carbonyls and RuO₄), all four methods put the way from the gaseous precursor to the film too far uphill, by a mean 1.6 to 1.9 eV a molecule (47% to 57% of the mean size). Their spread doesn't show this error, and how it's shared among the steps is unknown.", "A random 75 early fragments were searched again, about three times as hard and from another seed. In rev-vdW-DF2 that found a state over 0.1 eV lower (3% of a mean formation energy) in 6 of them, by at most 0.8 eV. The larger ones among them had had about 50 to 65 starts on PET-MAD, where later ones have 112."], "adsorption_energy_eV": {"reaction": "IrCp(CO)2(g) → IrCp(CO)2*", "rev-vdW-DF2": -2.42, "r²SCAN+rVV10": -3.06, "optB88-vdW": -2.03, "RPBE": -0.28, "range": "2.78 eV, 143% of their mean size (1.03 eV without RPBE)", "signs": "agree"}, "formation_energy_eV": {"reaction": "Ir(solid) + 7 CH4(g) + 2 H2O(g) → IrCp(CO)2* + 13.5 H2(g)", "rev-vdW-DF2": 7.91, "r²SCAN+rVV10": 8.56, "optB88-vdW": 8.09, "RPBE": 10.42, "range": "2.51 eV, 29% of their mean size (0.65 eV without RPBE)", "signs": "agree"}, "desorption": {"about": "Whole, by detailed balance with an ideal gas, assuming that every collision sticks with no barrier, on 15 sites a nm². It may react sooner. The adsorbate's atoms vibrate harmonically on a rigid slab, with imaginary modes and those under 50 cm⁻¹ raised to that, which understates the entropy of what is loosely bound.", "°C": [200, 300, 400], "rev-vdW-DF2_zero_point_change_on_adsorbing_eV": -0.02, "free_energy_of_adsorption_at_10_Pa_eV": {"rev-vdW-DF2": [-0.83, -0.49, -0.15], "r²SCAN+rVV10": [-1.46, -1.12, -0.79], "optB88-vdW": [-0.44, -0.1, 0.24]}, "log10_rate_constant_per_s": {"rev-vdW-DF2": [-5.2, -0.7, 2.5], "r²SCAN+rVV10": [-11.9, -6.3, -2.3], "optB88-vdW": [-1.0, 2.8, 5.4], "range": [10.9, 9.1, 7.7]}, "unbound_at_this_structure_or_too_weakly_bound_for_a_rate_in": ["RPBE"]}, "in_rev-vdW-DF2": {"bonded": "Ir to 2 Ir and 2 Si; C to 1 Si (×2); C to 1 Ir (×2); C to 1 Ir and 1 Si; O to 1 Si", "bonds_to_the_slab_Å": {"Ir1–Si(s)": [2.52, 2.96], "Ir1–Ir(s)": [2.73, 2.99], "C2–Si(s)": [1.88], "C4–Ir(s)": [2.3], "C6–Si(s)": [1.86], "C8–Ir(s)": [2.23], "C14–Ir(s)": [1.98], "C14–Si(s)": [2.39], "O15–Si(s)": [1.9]}, "own_bonds_Å": {"C2–C4": 1.55, "C4–C6": 1.53, "C6–C8": 1.53, "Ir1–C10": 2.21, "C2–C10": 1.56, "C8–C10": 1.5, "Ir1–C12": 1.85, "C12–O13": 1.16, "Ir1–C14": 1.94, "C14–O15": 1.27}, "bader_charge_e": -1.99, "bader_charges_e": {"Ir1": 0.31, "C2": -0.63, "C4": -0.11, "C6": -0.62, "C8": -0.12, "C10": -0.09, "C12": 0.93, "O13": -1.1, "C14": 0.53, "O15": -1.26}, "work_function_eV": {"clean": 4.95, "with_it": 4.83}, "d_band_centre_of_the_bonded_atoms_when_clean_eV": -2.11, "largest_move_of_a_slab_atom_Å": 0.34, "wavenumbers_cm-1": "54 65 86 103 131 173 196 257 272 353 354 391 454 475 502 512 523 535 668 681 702 711 730 826 849 866 902 935 954 981 992 1023 1057 1135 1155 1189 1229 1260 1392 1994 2933 2941 3001 3011 3035", "poses_and_their_eV_above_it_on_the_structures_mesh": [["Ir to 2 Ir and 2 Si; C to 1 Si (×2); C to 1 Ir (×2); C to 1 Ir and 1 Si; O to 1 Si", 0.0], ["Ir to 4 Ir and 2 Si; C to 1 Si; C to 1 Ir", 0.19], ["Ir to 4 Ir and 2 Si; C to 1 Si; C to 1 Ir (×2)", 0.19], ["Ir to 2 Ir and 1 Si; C to 1 Si; C to 1 Ir", 0.29]], "structure_Å": "Ir1 0.00 0.00 1.27; C2 2.20 -2.43 1.89; H3 2.94 -2.18 2.65; C4 2.03 -3.93 1.60; H5 2.76 -4.61 2.06; C6 0.54 -4.25 1.76; H7 0.27 -4.71 2.72; C8 -0.10 -2.89 1.46; H9 -1.17 -2.84 1.69; C10 0.77 -1.88 2.14; H11 0.57 -1.82 3.23; C12 -0.67 0.55 2.91; O13 -1.02 0.93 3.95; C14 1.82 0.63 1.10; O15 2.84 1.17 1.64; Si(s) -0.45 -0.35 -1.63; Ir(s) -0.19 2.00 -0.94; Ir(s) 1.80 0.01 -0.78; Si(s) -2.07 0.85 0.11; Si(s) 2.64 -2.11 0.08; Ir(s) 2.34 -4.47 -0.62; Si(s) 0.04 -4.92 0.09; Ir(s) 0.26 -2.53 -0.72; Si(s) 3.90 1.21 0.07"}, "notes_on_the_results": {"doubts": ["It has a ring that lies on the slab, and holds its Ir by only one carbon, so it's well on the way to splitting."]}, "run_times": ["a search for a fragment's poses with the learned potential PET-MAD (111 atoms): 1,292 s on 16 vCPUs (Intel Xeon).", "relaxations with a learned potential, and not DFT (111 atoms): 36 s on one shared H100.", "rev-vdW-DF2 relaxation of a slab, 5 runs (96 to 111 atoms): 55 to 435 s each on 16 vCPUs (AMD EPYC, AMD EPYC 9755, Intel Xeon).", "rev-vdW-DF2 single point on a slab, with a search for lower electronic states, 3 runs (96 to 111 atoms): 29 to 585 s each on 16 vCPUs (AMD EPYC, AMD EPYC 9755).", "r²SCAN+rVV10 single point on a slab, with a search for lower electronic states, 2 runs (96 to 111 atoms): 116 to 447 s each on 16 vCPUs (AMD EPYC, AMD EPYC 9755).", "optB88-vdW single point on a slab, with a search for lower electronic states, 2 runs (96 to 111 atoms): 31 to 59 s each on 16 vCPUs (AMD EPYC, Intel Xeon 6975P-C).", "RPBE single point on a slab, with a search for lower electronic states, 2 runs (96 to 111 atoms): 21 to 81 s each on 16 vCPUs (AMD EPYC, AMD EPYC 9755).", "rev-vdW-DF2 force constants of an adsorbate by finite differences in the DFT code, 3 runs (111 atoms): 1,515 to 2,258 s each on 16 vCPUs (AMD EPYC 9755)."]}